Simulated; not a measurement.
{"formula": "Ca2PdGa6", "space_group": "C2/m", "property": "orbital make-up of the electronic states", "method": {"name": "r²SCAN, with Löwdin's projections of the states", "program": "our DFT code", "known_error": "In our tests on 61 crystals, our DFT code and VASP agreed within 0.05 eV on a centre and 1 point on a share nine times in ten, but another choice of orbitals often changes a share by 10 to 60% of itself, and typically moves a centre by 0.1 eV, or by 0.3 for an early metal's d and 0.7 for a metal's p."}, "notes": ["Our DFT code projects the states on free atoms' orbitals, made orthogonal by Löwdin's method, and our own script averages over energy, so counts and shares are approximate.", "A shell's centre is the mean energy of the middle 80% of its filled states, over all its element's atoms, and its marks are the means around their 10% and 90% points. Its count includes its share of the bonds, so a formally empty shell has one too.", "Energies are from the Fermi level, and states are counted down to −12 eV, or −17 for Ga 4s and Ga 4p. A shell may have gaps between its marks, so its centre is a mean and needn't be a level. Weight in a distant band can pull a mark far out, and the centre too.", "Densities of states are of both spins, and are converged to about 5%, except beside narrow peaks and in dips. Those at the Fermi level are averaged over about 0.1 eV, so beside a steep edge they take in its tail.", "The rest of the states lies in shells that aren't named, such as most elements' outer s, or in no orbital, as between the atoms. Most metals' empty p shells aren't projected on, so their neighbours' counts and shares take in part of that weight.", "The empty d shell of Ca is projected on for the shares, and not for the counts.", "The d shell of Ca is wide enough to take in part of the neighbours' states, so its weight at the Fermi level can be too high."], "structure": {"cell": {"a": 10.166, "b": 5.834, "c": 6.055, "beta": 106.65}, "sites": [["Ca", "4i", 0.3535, 0, 0.1505], ["Pd", "2a", 0, 0, 0], ["Ga", "4i", 0.1183, 0, 0.679], ["Ga", "8j", 0.1353, 0.275, 0.3305]], "relaxed_in": "r²SCAN", "starting_structure": "a calculated one from the Alexandria database"}, "values": {"filled_shells": {"Pd 4d": {"electrons_per_atom": 9.3, "centre_eV": -3.66, "lower_mark_eV": -5.1, "upper_mark_eV": -2.3}, "Ga 4s": {"electrons_per_atom": 1.2, "centre_eV": -6.21, "lower_mark_eV": -10.0, "upper_mark_eV": -1.9}, "Ga 4p": {"electrons_per_atom": 2.3, "centre_eV": -3.33, "lower_mark_eV": -8.2, "upper_mark_eV": -0.7}}, "states_at_the_fermi_level_per_eV_per_atom": 0.32, "mean_states_per_eV_per_atom_in_ranges_from_the_fermi_level": {"−1.5 to 0 eV": 0.38, "−0.3 to 0 eV": 0.29, "0 to 0.3 eV": 0.3, "0 to 1.5 eV": 0.36}, "shares_at_the_fermi_level_percent": {"Ga 4p": 50, "Ca 3d": 22, "Ga 4s": 14, "Pd 4d": 9, "the rest": 5}, "states_at_the_fermi_level_per_eV_per_atom_of_its_element": {"Ca 3d": 0.31, "Pd 4d": 0.25, "Ga 4s": 0.068, "Ga 4p": 0.24}}, "ground_state": {"method": "r²SCAN", "program": "our DFT code", "energy_above_hull_meV_per_atom": 67, "magnetic_order": "none"}, "notes_on_the_results": {"notes": ["Within 1.5 eV of the Fermi level the density of states, per eV and atom and averaged over about 0.1 eV, is highest (0.52) at +1.25 eV. Within 1.5 eV of the Fermi level it is lowest (0.28) at −0.20 eV."]}, "run_times": {"this_property": ["Our DFT code, r²SCAN single point with density of states, 2 runs (9 atoms, 294 k-points, 2,352-point k-mesh for the density of states): 53 to 64 s each on 16 vCPUs (Intel Xeon).", "Of these, the runs added for the analysis of the shells (methods run: r²SCAN) used 17 vCPU-minutes.", "Of these, the runs added for the analysis of the Fermi level (methods run: r²SCAN) used 14 vCPU-minutes.", "A calculation may also rest on runs that weren't added for it."]}}